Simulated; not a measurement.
{"formula": "CoPd9Au2", "space_group": "P4/mmm", "property": "magnetic ground state among collinear orders", "method": {"name": "r²SCAN", "program": "dft", "known_error": "On metals of V to Ni other than oxides and halides in our tests, it told rightly whether a magnet has a net moment or is an antiferromagnet in 82 of 96, made strong magnets' net moments 14% too large on average, and gave moments to 13 of 22 that have no magnetic order. Its competing phases and elements may have used any of our builds. Put on one zero, their energies agreed within 0.13 meV per atom in nine of ten, but about one magnetic run in fifty ended in another state."}, "notes": ["The moments are spins alone, and a site's is that within a sphere whose radius is about 0.4 of its atom's shortest bond.", "A label such as Pd1 counts that element's sites, in the structure's order.", "The values with spin–orbit coupling rest on a further run, with no atom moved and the spins started along c. All the others leave it out.", "Moments that are too large can reverse the polarisation's sign, as they do in iron.", "r²SCAN puts the magnetic metals Cr, Fe and Co too low in energy beside many of their compounds, so one that has been made can seem unstable, most of all where that element is among its competing phases.", "In our tests r²SCAN made most magnetic metals' net moments too large, a few by over half. A weak moment can be several times too large, and even a large one may not be real."], "caution": "Some of these results are doubtful; see the notes after them.", "structure": {"cell": {"a": 3.926, "c": 11.777}, "sites": [["Co", "1a", 0, 0, 0], ["Pd", "1c", 0.5, 0.5, 0], ["Pd", "2e", 0, 0.5, 0.5], ["Pd", "2h", 0.5, 0.5, 0.3276], ["Pd", "4i", 0, 0.5, 0.1573], ["Au", "2g", 0, 0, 0.3296]], "relaxed_in": "r²SCAN", "starting_structure": "a calculated one from the Alexandria database"}, "values": {"magnetic_order": "ferromagnetic", "kind_of_order_is_decided_in_this_method": true, "net_moment_μB_per_formula_unit": 4.48, "magnetisation_T": 0.29, "site_moments_μB": {"Co": 2.35, "Pd1": 0.35, "Pd2": 0.16, "Pd3": 0.19, "Pd4": 0.3}, "spin_polarisation_at_fermi_level_percent": -40, "with_spin_orbit": {"sizes_of_spin_moments_μB": {"Co": 2.35, "Pd": {"from": 0.15, "to": 0.34}}, "net_spin_moment_μB_per_formula_unit": 4.44}, "without_it_on_the_same_k_points": {"sizes_of_spin_moments_μB": {"Co": 2.36, "Pd": {"from": 0.16, "to": 0.35}}, "net_spin_moment_μB_per_formula_unit": 4.53}, "list_of_orders": [{"order": "parallel spins", "energy_meV_per_magnetic_atom": 0}, {"order": "spins opposed in none of the Co–Co pairs at 3.93 Å and all at 11.78 Å", "energy_meV_per_magnetic_atom": 14.2}, {"order": "spins opposed in 1/4 of the Co–Co pairs at 3.93 Å and none at 11.78 Å", "energy_meV_per_magnetic_atom": 18.4}, {"order": "spins opposed in half of the Co–Co pairs at 3.93 Å and all at 11.78 Å", "energy_meV_per_magnetic_atom": 54}, {"order": "spins opposed in all of the Co–Co pairs at 3.93 Å and all at 11.78 Å", "energy_meV_per_magnetic_atom": 92}]}, "ground_state": {"method": "r²SCAN", "program": "dft", "energy_above_hull_meV_per_atom": 9}, "notes_on_the_results": {"notes": ["By their coarse meshes of k-points, the list's energies can be several meV off.", "The polarisation is averaged over about 0.1 eV, and is negative since it favours the minority spin.", "This is the lowest state found from nine collinear starts. The list's distances and energies, per Co, are from rougher runs with fewer k-points, on the structure relaxed from parallel spins. With the two compared states relaxed and with the full k-points, the best other state lies 15.3 meV per Co higher. The list leaves out further states, from +56 up."]}}